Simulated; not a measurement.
{"formula": "Sr2SnO4", "space_group": "I4/mmm", "property": "point defect", "of": {"defect": "Nd on Sr's site"}, "method": {"name": "r²SCAN supercell at one k-point, searched from several starting structures in PBEsol, corrected for its size, and set against HSE06's band edges, with the 4f electrons of Nd held in the core, as many as Nd³⁺ has", "program": "VASP 6.6.1, with our DFT code for the band edges and the permittivity, and pydefect 0.10.1 for the correction", "known_error": "This sort of defect wasn't checked systematically, but donors' levels deeper than 0.1 eV were 0.4 eV from measured ones on average, and anion vacancies' 0.6 eV; any level at which the 4f shell of Nd gains or loses an electron is missing, and so is any charge that needs one; formation energies were 0.5 eV off for Schottky and Frenkel pairs, nearly all in halides, and a like calculation of neutral oxygen vacancies was 0.8 eV off."}, "notes": ["Charges from +1 to −1 were calculated, in a supercell of 63 atoms whose images lie 10.7 Å apart. There, at one mean-value k-point, away from Γ, VASP relaxed nine defect structures with PBEsol, and then, with r²SCAN, the best at each charge that the defect held. A relaxation stops, often at its first step in the second functional, once it is predicted to gain under 4 meV more in the first or 8 meV in the second, and that gain is counted. One that runs out of steps may have up to 50 meV left. The size correction (after Kumagai and Oba) uses a static permittivity of 12 to 28 by axis.", "Only the nearest neighbours are listed, so longer bonds may be left out.", "The remaining notes are on the crystal's structure and ground state.", "The gap in r²SCAN is typically 20 to 30% too narrow, by our tests."], "caution": "Some of these results are doubtful; see the notes after them.", "values": {"stable_charges": null, "transition_levels": null, "formation_energy_with_fermi_level_at_valence_band_top_eV": null, "formation_energy_with_fermi_level_in_mid_gap_eV": null}, "structure": {"cell": {"a": 4.057, "c": 12.622}, "sites": [["Sr", "4e", 0, 0, 0.3537], ["Sn", "2a", 0, 0, 0], ["O", "4c", 0, 0.5, 0], ["O", "4e", 0, 0, 0.1633]], "relaxed_in": "r²SCAN", "starting_structure": "a calculated one from the Materials Project"}, "ground_state": {"method": "r²SCAN", "program": "our DFT code", "energy_above_hull_meV_per_atom": 6, "magnetic_order": "none"}, "notes_on_the_results": {"notes": ["The band edges are HSE06's, by our DFT code, 4.5 eV apart. Aligned by the mean electrostatic potential, HSE06's valence-band top lies 0.77 eV below r²SCAN's, and its conduction-band bottom 0.14 eV above r²SCAN's, whose gap is 3.60 eV with the supercell's settings. These values leave out spin–orbit coupling, which hardly changes the ground state's gap. Unless it is said below, a deep level stays put while those edges move, so its depth changes by that edge's shift.", "The defect's levels aren't settled, since at a charge of −1 the whole cell rearranged. Started from the same rearrangement, the perfect supercell gains nothing that matters in PBEsol, so the rearrangement is the defect's own, and reaches too far for this cell.", "The study goes on without counting those runs of the defect, so none of the numbers below is settled. As the Fermi level rises through the gap, the defect's charge goes from +1 to 0. (+1/0) is shallow: no deeper state of its electron was found, and a hydrogen-like model with a calculated band mass of 0.37 free-electron masses binds it by roughly 0.012 eV.", "At a charge of +1, it has 9 O at 2.28 to 2.84 Å, where Sr had 9 O at 2.40 to 2.88 Å.", "Formation energy, not settled: −0.33 eV with the Fermi level in mid-gap (−2.59 eV at the valence-band top and 1.91 eV at the conduction-band bottom), under the conditions of growth that favour the defect most, with chemical potentials, counted from the elements at 0 K, of −4.22 eV for Nd and −2.80 eV for Sr, in equilibrium with elemental Sn, solid Sr₃Sn₂O₇ from the Materials Project and solid Nd₂O₃ from the Materials Project. Where the energy is below zero, the defect would form until it had moved the Fermi level.", "At a charge of −1 at least one starting structure didn't settle, or rearranged the whole cell, and is left out. The 4f electrons of Nd are held in the core, so any band edge, level or trapping that they would bring is left out. At a charge of −1 the extra electrons spread widely from each of the search's usual starting structures that settled in PBEsol, whose conduction band lies too low. So four distorted starting structures were relaxed again at a k-point where that band lies 0.54 eV higher. The lowest structure that kept those electrons localised is the best at that charge back at the usual k-point, but its distortion reaches too far for this cell. A DX centre isn't ruled out.", "These further numbers aren't settled. Another state at a charge of −1 isn't counted, since the whole cell rearranged. If it is counted, then by r²SCAN's own states, at +1, 0 and −1, (+1/−1) lies 0.04 eV below the conduction-band bottom.", "The remaining notes are on the crystal's structure and ground state.", "The crystal lies 6 meV per atom above another structure of this formula, one from the Materials Project in space group P4_2/ncm."]}, "run_times": {"this_property": ["Our DFT code, r²SCAN single point (7 atoms, 100 k-points): 3 s on 4 vCPUs (AMD EPYC).", "Our DFT code, HSE06 single point with band energies (7 atoms, 75 k-points, bands at 2 k-points): 16 s on 16 vCPUs (AMD EPYC).", "Our DFT code, r²SCAN single point with band energies (7 atoms, 243 k-points, bands at 4 k-points): 4 s on 4 vCPUs (AMD EPYC).", "Our DFT code, r²SCAN DFPT Γ-point phonons, permittivity and Born charges with their ground state (7 atoms, 100 k-points, further k-points of its own for the field's response): 16 s on 4 vCPUs (AMD EPYC).", "pydefect, finite-size charge corrections, 11 runs: 2 to 3 s each on 4 vCPUs (AMD EPYC), summing to 27 s.", "Its runs, timed or not, include those on the perfect crystal, and any on an element, but not those behind its hull of competing phases."]}}